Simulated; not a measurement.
{"series": "insertion in a surface bond, as the reaction changes (crystal: Ge; face: (111); cover of the other sites: H; at a surface Ge atom)", "what_changes": "the reaction", "about": "These values are gathered from the members' own records, and the series may have further members that aren't given here. A pair of members is compared in the methods that have both. The methods disagree on it if two put it in opposite orders, each by more than any stated margin, and it's otherwise too close to tell if one is within that margin. Signs are counted likewise. A percentage is null where the mean size is within the margin. Agreement between methods doesn't show that they're right.", "quantities": [{"quantity": "the barrier from the lowest earlier minimum on the surface to the saddle, in eV", "methods_and_checks": ["Plane-wave PAW DFT on slabs in the DFT code, with no zero-point terms. A learned potential proposed the structures, r²SCAN+rVV10 converged them, and any other method is a single point on those. This sort of step hasn't been checked against measurements. Where 17 of our saddles' energies from the gas were set against experiments, mostly for small molecules on silicon and metals, r²SCAN+rVV10 was off by 0.38 eV on average (70% of their mean size), and too low in 16. On the same structures the error was 0.30 eV (55%) in rev-vdW-DF2, 0.28 eV (51%) in RPBE. RPBE has no dispersion term, so can put a state that dispersion binds, as it does a large adsorbed molecule, far too high. The methods' agreement is therefore also counted without it. A value “on a cluster” is a hybrid's on the slab, corrected to the named method on a cluster that is cut from it, and so isn't independent of that hybrid's."], "members": [{"member": "GaCH₃(g) + H* → GaH(CH₃)*", "r²SCAN+rVV10": 0.44, "CCSD(T) on a cluster": 0.91, "HSE06-D3(BJ)": 0.67, "rev-vdW-DF2": 0.35, "RPBE": 0.36, "ωB97M-V on a cluster": 1.11}, {"member": "GeCl₂(g) + H* → GeHCl₂*", "r²SCAN+rVV10": 1.01, "CCSD(T) on a cluster": 1.09, "HSE06-D3(BJ)": 1.06, "rev-vdW-DF2": 1.06, "RPBE": 1.16, "ωB97M-V on a cluster": 1.16}, {"member": "GeH₂(g) + H* → GeH₃*", "note": "Its own record lists a doubt.", "r²SCAN+rVV10": 0.03, "CCSD(T) on a cluster": 0.1, "HSE06-D3(BJ)": 0.07, "rev-vdW-DF2": 0.04, "RPBE": 0.04, "ωB97M-V": 0.14}, {"member": "SiCl₂(g) + H* → SiHCl₂*", "r²SCAN+rVV10": 0.48, "CCSD(T) on a cluster": 0.59, "HSE06-D3(BJ)": 0.51, "rev-vdW-DF2": 0.56, "RPBE": 0.61, "ωB97M-V": 0.64}, {"member": "SiHSiH₃(g) + H* → SiH₂(SiH₃)*", "note": "A path with no barrier was found."}, {"member": "SiH₂(g) + H* → SiH₃*", "note": "A path with no barrier was found."}, {"member": "SnCl₂(g) + H* → SnHCl₂*", "r²SCAN+rVV10": 1.31, "CCSD(T) on a cluster": 1.44, "HSE06-D3(BJ)": 1.36, "rev-vdW-DF2": 1.31, "RPBE": 1.42, "ωB97M-V on a cluster": 1.45}], "agreement": {"margin": 0.03, "all methods but CCSD(T) on a cluster and RPBE and ωB97M-V on a cluster": {"on_each_member's_sign": {"agree": 4, "disagree": 0, "too_close_to_tell": 1}, "on_each_pair's_order": {"agree": 9, "disagree": 1}}, "all methods": {"on_each_member's_sign": {"agree": 4, "disagree": 0, "too_close_to_tell": 1}, "on_each_pair's_order": {"agree": 9, "disagree": 1}}, "HSE06-D3(BJ) against r²SCAN+rVV10": {"on_each_member's_sign": {"agree": 4, "disagree": 0, "too_close_to_tell": 1}, "on_each_pair's_order": {"agree": 9, "disagree": 1}, "mean_difference": 0.08, "mean_absolute_difference_as_percent_of_the_mean_size": 12.2, "mean_absolute_difference_in_changes_between_members_as_percent_of_their_mean_size": 13.1}, "rev-vdW-DF2 against r²SCAN+rVV10": {"on_each_member's_sign": {"agree": 4, "disagree": 0, "too_close_to_tell": 1}, "on_each_pair's_order": {"agree": 10, "disagree": 0}, "mean_difference": 0.01, "mean_absolute_difference_as_percent_of_the_mean_size": 7.0, "mean_absolute_difference_in_changes_between_members_as_percent_of_their_mean_size": 12.5}, "ωB97M-V against r²SCAN+rVV10": {"on_each_member's_sign": {"agree": 1, "disagree": 0, "too_close_to_tell": 1}, "on_each_pair's_order": {"agree": 1, "disagree": 0}, "mean_difference": 0.135, "mean_absolute_difference_as_percent_of_the_mean_size": 52.9, "mean_absolute_difference_in_changes_between_members_as_percent_of_their_mean_size": 11.1}, "CCSD(T) on a cluster against r²SCAN+rVV10": {"on_each_member's_sign": {"agree": 4, "disagree": 0, "too_close_to_tell": 1}, "on_each_pair's_order": {"agree": 9, "disagree": 1}, "mean_difference": 0.172, "mean_absolute_difference_as_percent_of_the_mean_size": 26.3, "mean_absolute_difference_in_changes_between_members_as_percent_of_their_mean_size": 27.2}, "RPBE against r²SCAN+rVV10": {"on_each_member's_sign": {"agree": 4, "disagree": 0, "too_close_to_tell": 1}, "on_each_pair's_order": {"agree": 10, "disagree": 0}, "mean_difference": 0.064, "mean_absolute_difference_as_percent_of_the_mean_size": 14.7, "mean_absolute_difference_in_changes_between_members_as_percent_of_their_mean_size": 18.5}, "ωB97M-V on a cluster against r²SCAN+rVV10": {"on_each_member's_sign": {"agree": 3, "disagree": 0}, "on_each_pair's_order": {"agree": 3, "disagree": 0}, "mean_difference": 0.32, "mean_absolute_difference_as_percent_of_the_mean_size": 34.8, "mean_absolute_difference_in_changes_between_members_as_percent_of_their_mean_size": 60.9}}}, {"quantity": "the largest rise on the whole way from the reactants to the products, any desorption included, in eV", "methods_and_checks": ["Plane-wave PAW DFT on slabs in the DFT code, with no zero-point terms. A learned potential proposed the structures, r²SCAN+rVV10 converged them, and any other method is a single point on those. This sort of step hasn't been checked against measurements. Where 17 of our saddles' energies from the gas were set against experiments, mostly for small molecules on silicon and metals, r²SCAN+rVV10 was off by 0.38 eV on average (70% of their mean size), and too low in 16. On the same structures the error was 0.30 eV (55%) in rev-vdW-DF2, 0.28 eV (51%) in RPBE. RPBE has no dispersion term, so can put a state that dispersion binds, as it does a large adsorbed molecule, far too high. The methods' agreement is therefore also counted without it. A value “on a cluster” is a hybrid's on the slab, corrected to the named method on a cluster that is cut from it, and so isn't independent of that hybrid's."], "members": [{"member": "GaCH₃(g) + H* → GaH(CH₃)*", "r²SCAN+rVV10": 0.44, "CCSD(T) on a cluster": 0.91, "HSE06-D3(BJ)": 0.67, "rev-vdW-DF2": 0.35, "RPBE": 0.61, "ωB97M-V on a cluster": 1.11}, {"member": "GeCl₂(g) + H* → GeHCl₂*", "r²SCAN+rVV10": 1.01, "CCSD(T) on a cluster": 1.09, "HSE06-D3(BJ)": 1.06, "rev-vdW-DF2": 1.06, "RPBE": 1.19, "ωB97M-V on a cluster": 1.16}, {"member": "GeH₂(g) + H* → GeH₃*", "note": "Its own record lists a doubt.", "r²SCAN+rVV10": 0.03, "CCSD(T) on a cluster": 0.1, "HSE06-D3(BJ)": 0.07, "rev-vdW-DF2": 0.04, "RPBE": 0.04, "ωB97M-V": 0.14}, {"member": "SiCl₂(g) + H* → SiHCl₂*", "r²SCAN+rVV10": 0.48, "CCSD(T) on a cluster": 0.59, "HSE06-D3(BJ)": 0.51, "rev-vdW-DF2": 0.56, "RPBE": 0.61, "ωB97M-V": 0.64}, {"member": "SiHSiH₃(g) + H* → SiH₂(SiH₃)*", "note": "No saddle was found. Its own record lists a doubt.", "r²SCAN+rVV10": 0.0}, {"member": "SiH₂(g) + H* → SiH₃*", "note": "No saddle was found. Its own record lists a doubt.", "r²SCAN+rVV10": 0.0}, {"member": "SnCl₂(g) + H* → SnHCl₂*", "r²SCAN+rVV10": 1.31, "CCSD(T) on a cluster": 1.44, "HSE06-D3(BJ)": 1.36, "rev-vdW-DF2": 1.31, "RPBE": 1.46, "ωB97M-V on a cluster": 1.45}], "agreement": {"margin": 0.03, "all methods but CCSD(T) on a cluster and RPBE and ωB97M-V on a cluster": {"on_each_member's_sign": {"agree": 4, "disagree": 0, "too_close_to_tell": 1}, "on_each_pair's_order": {"agree": 9, "disagree": 1}}, "all methods": {"on_each_member's_sign": {"agree": 4, "disagree": 0, "too_close_to_tell": 1}, "on_each_pair's_order": {"agree": 9, "disagree": 1}}, "HSE06-D3(BJ) against r²SCAN+rVV10": {"on_each_member's_sign": {"agree": 4, "disagree": 0, "too_close_to_tell": 1}, "on_each_pair's_order": {"agree": 9, "disagree": 1}, "mean_difference": 0.08, "mean_absolute_difference_as_percent_of_the_mean_size": 12.2, "mean_absolute_difference_in_changes_between_members_as_percent_of_their_mean_size": 13.1}, "rev-vdW-DF2 against r²SCAN+rVV10": {"on_each_member's_sign": {"agree": 4, "disagree": 0, "too_close_to_tell": 1}, "on_each_pair's_order": {"agree": 10, "disagree": 0}, "mean_difference": 0.01, "mean_absolute_difference_as_percent_of_the_mean_size": 7.0, "mean_absolute_difference_in_changes_between_members_as_percent_of_their_mean_size": 12.5}, "ωB97M-V against r²SCAN+rVV10": {"on_each_member's_sign": {"agree": 1, "disagree": 0, "too_close_to_tell": 1}, "on_each_pair's_order": {"agree": 1, "disagree": 0}, "mean_difference": 0.135, "mean_absolute_difference_as_percent_of_the_mean_size": 52.9, "mean_absolute_difference_in_changes_between_members_as_percent_of_their_mean_size": 11.1}, "CCSD(T) on a cluster against r²SCAN+rVV10": {"on_each_member's_sign": {"agree": 4, "disagree": 0, "too_close_to_tell": 1}, "on_each_pair's_order": {"agree": 9, "disagree": 1}, "mean_difference": 0.172, "mean_absolute_difference_as_percent_of_the_mean_size": 26.3, "mean_absolute_difference_in_changes_between_members_as_percent_of_their_mean_size": 27.2}, "RPBE against r²SCAN+rVV10": {"on_each_member's_sign": {"agree": 4, "disagree": 0, "too_close_to_tell": 1}, "on_each_pair's_order": {"agree": 9, "disagree": 0, "too_close_to_tell": 1}, "mean_difference": 0.128, "mean_absolute_difference_as_percent_of_the_mean_size": 19.6, "mean_absolute_difference_in_changes_between_members_as_percent_of_their_mean_size": 12.1}, "ωB97M-V on a cluster against r²SCAN+rVV10": {"on_each_member's_sign": {"agree": 3, "disagree": 0}, "on_each_pair's_order": {"agree": 3, "disagree": 0}, "mean_difference": 0.32, "mean_absolute_difference_as_percent_of_the_mean_size": 34.8, "mean_absolute_difference_in_changes_between_members_as_percent_of_their_mean_size": 60.9}}}, {"quantity": "the saddle's energy from the gas, in eV", "methods_and_checks": ["Plane-wave PAW DFT on slabs in the DFT code, with no zero-point terms. A learned potential proposed the structures, r²SCAN+rVV10 converged them, and any other method is a single point on those. This sort of step hasn't been checked against measurements. Where 17 of our saddles' energies from the gas were set against experiments, mostly for small molecules on silicon and metals, r²SCAN+rVV10 was off by 0.38 eV on average (70% of their mean size), and too low in 16. On the same structures the error was 0.30 eV (55%) in rev-vdW-DF2, 0.28 eV (51%) in RPBE. RPBE has no dispersion term, so can put a state that dispersion binds, as it does a large adsorbed molecule, far too high. The methods' agreement is therefore also counted without it. A value “on a cluster” is a hybrid's on the slab, corrected to the named method on a cluster that is cut from it, and so isn't independent of that hybrid's."], "members": [{"member": "GaCH₃(g) + H* → GaH(CH₃)*", "r²SCAN+rVV10": 0.12, "CCSD(T) on a cluster": 0.55, "HSE06-D3(BJ)": 0.19, "rev-vdW-DF2": 0.11, "RPBE": 0.61, "ωB97M-V on a cluster": 0.74}, {"member": "GeCl₂(g) + H* → GeHCl₂*", "r²SCAN+rVV10": 0.49, "CCSD(T) on a cluster": 0.6, "HSE06-D3(BJ)": 0.39, "rev-vdW-DF2": 0.59, "RPBE": 1.19, "ωB97M-V on a cluster": 0.67}, {"member": "GeH₂(g) + H* → GeH₃*", "note": "Its own record lists a doubt.", "r²SCAN+rVV10": -0.85, "CCSD(T) on a cluster": -0.53, "HSE06-D3(BJ)": -0.84, "rev-vdW-DF2": -0.71, "RPBE": -0.28, "ωB97M-V": -0.47}, {"member": "SiCl₂(g) + H* → SiHCl₂*", "r²SCAN+rVV10": -0.05, "CCSD(T) on a cluster": 0.27, "HSE06-D3(BJ)": -0.16, "rev-vdW-DF2": 0.08, "RPBE": 0.63, "ωB97M-V": 0.32}, {"member": "SiHSiH₃(g) + H* → SiH₂(SiH₃)*", "note": "A path with no barrier was found."}, {"member": "SiH₂(g) + H* → SiH₃*", "note": "A path with no barrier was found."}, {"member": "SnCl₂(g) + H* → SnHCl₂*", "r²SCAN+rVV10": 0.76, "CCSD(T) on a cluster": 0.85, "HSE06-D3(BJ)": 0.63, "rev-vdW-DF2": 0.82, "RPBE": 1.46, "ωB97M-V on a cluster": 0.86}], "agreement": {"margin": 0.03, "all methods but CCSD(T) on a cluster and RPBE and ωB97M-V on a cluster": {"on_each_member's_sign": {"agree": 4, "disagree": 1}, "on_each_pair's_order": {"agree": 9, "disagree": 0, "too_close_to_tell": 1}}, "all methods": {"on_each_member's_sign": {"agree": 4, "disagree": 1}, "on_each_pair's_order": {"agree": 8, "disagree": 1, "too_close_to_tell": 1}}, "HSE06-D3(BJ) against r²SCAN+rVV10": {"on_each_member's_sign": {"agree": 5, "disagree": 0}, "on_each_pair's_order": {"agree": 10, "disagree": 0}, "mean_difference": -0.052, "mean_absolute_difference_as_percent_of_the_mean_size": 18.5, "mean_absolute_difference_in_changes_between_members_as_percent_of_their_mean_size": 13.8}, "rev-vdW-DF2 against r²SCAN+rVV10": {"on_each_member's_sign": {"agree": 4, "disagree": 1}, "on_each_pair's_order": {"agree": 9, "disagree": 0, "too_close_to_tell": 1}, "mean_difference": 0.084, "mean_absolute_difference_as_percent_of_the_mean_size": 19.4, "mean_absolute_difference_in_changes_between_members_as_percent_of_their_mean_size": 9.8}, "ωB97M-V against r²SCAN+rVV10": {"on_each_member's_sign": {"agree": 1, "disagree": 1}, "on_each_pair's_order": {"agree": 1, "disagree": 0}, "mean_difference": 0.375, "mean_absolute_difference_as_percent_of_the_mean_size": 83.3, "mean_absolute_difference_in_changes_between_members_as_percent_of_their_mean_size": 1.3}, "CCSD(T) on a cluster against r²SCAN+rVV10": {"on_each_member's_sign": {"agree": 4, "disagree": 1}, "on_each_pair's_order": {"agree": 10, "disagree": 0}, "mean_difference": 0.254, "mean_absolute_difference_as_percent_of_the_mean_size": 55.9, "mean_absolute_difference_in_changes_between_members_as_percent_of_their_mean_size": 23.7}, "RPBE against r²SCAN+rVV10": {"on_each_member's_sign": {"agree": 4, "disagree": 1}, "on_each_pair's_order": {"agree": 9, "disagree": 0, "too_close_to_tell": 1}, "mean_difference": 0.628, "mean_absolute_difference_as_percent_of_the_mean_size": 138.3, "mean_absolute_difference_in_changes_between_members_as_percent_of_their_mean_size": 14.6}, "ωB97M-V on a cluster against r²SCAN+rVV10": {"on_each_member's_sign": {"agree": 3, "disagree": 0}, "on_each_pair's_order": {"agree": 2, "disagree": 1}, "mean_difference": 0.3, "mean_absolute_difference_as_percent_of_the_mean_size": 65.7, "mean_absolute_difference_in_changes_between_members_as_percent_of_their_mean_size": 81.2}}}, {"quantity": "the adsorption energy, in eV", "methods_and_checks": ["Plane-wave PAW DFT on slabs in the DFT code, with no zero-point terms. A learned potential proposed the structures, r²SCAN+rVV10 converged them, and any other method is a single point on those. This sort of step hasn't been checked against measurements. Where 17 of our saddles' energies from the gas were set against experiments, mostly for small molecules on silicon and metals, r²SCAN+rVV10 was off by 0.38 eV on average (70% of their mean size), and too low in 16. On the same structures the error was 0.30 eV (55%) in rev-vdW-DF2, 0.28 eV (51%) in RPBE. RPBE has no dispersion term, so can put a state that dispersion binds, as it does a large adsorbed molecule, far too high. The methods' agreement is therefore also counted without it. A value “on a cluster” is a hybrid's on the slab, corrected to the named method on a cluster that is cut from it, and so isn't independent of that hybrid's."], "members": [{"member": "GaCH₃(g) + H* → GaH(CH₃)*", "r²SCAN+rVV10": -0.32, "CCSD(T) on a cluster": -0.37, "HSE06-D3(BJ)": -0.49, "rev-vdW-DF2": -0.24, "RPBE": 0.25, "ωB97M-V on a cluster": -0.37}, {"member": "GeCl₂(g) + H* → GeHCl₂*", "r²SCAN+rVV10": -0.52, "CCSD(T) on a cluster": -0.49, "HSE06-D3(BJ)": -0.67, "rev-vdW-DF2": -0.47, "RPBE": 0.04, "ωB97M-V on a cluster": -0.49}, {"member": "GeH₂(g) + H* → GeH₃*", "note": "Its own record lists a doubt.", "r²SCAN+rVV10": -0.88, "CCSD(T) on a cluster": -0.63, "HSE06-D3(BJ)": -0.91, "rev-vdW-DF2": -0.75, "RPBE": -0.31, "ωB97M-V": -0.6}, {"member": "SiCl₂(g) + H* → SiHCl₂*", "r²SCAN+rVV10": -0.52, "CCSD(T) on a cluster": -0.33, "HSE06-D3(BJ)": -0.67, "rev-vdW-DF2": -0.48, "RPBE": 0.02, "ωB97M-V": -0.32}, {"member": "SnCl₂(g) + H* → SnHCl₂*", "r²SCAN+rVV10": -0.54, "CCSD(T) on a cluster": -0.59, "HSE06-D3(BJ)": -0.72, "rev-vdW-DF2": -0.49, "RPBE": 0.03, "ωB97M-V on a cluster": -0.59}], "agreement": {"margin": 0.03, "all methods but CCSD(T) on a cluster and RPBE and ωB97M-V on a cluster": {"on_each_member's_sign": {"agree": 5, "disagree": 0}, "on_each_pair's_order": {"agree": 7, "disagree": 0, "too_close_to_tell": 3}}, "all methods": {"on_each_member's_sign": {"agree": 1, "disagree": 2, "too_close_to_tell": 2}, "on_each_pair's_order": {"agree": 6, "disagree": 1, "too_close_to_tell": 3}}, "HSE06-D3(BJ) against r²SCAN+rVV10": {"on_each_member's_sign": {"agree": 5, "disagree": 0}, "on_each_pair's_order": {"agree": 7, "disagree": 0, "too_close_to_tell": 3}, "mean_difference": -0.136, "mean_absolute_difference_as_percent_of_the_mean_size": 24.5, "mean_absolute_difference_in_changes_between_members_as_percent_of_their_mean_size": 28.1}, "rev-vdW-DF2 against r²SCAN+rVV10": {"on_each_member's_sign": {"agree": 5, "disagree": 0}, "on_each_pair's_order": {"agree": 7, "disagree": 0, "too_close_to_tell": 3}, "mean_difference": 0.07, "mean_absolute_difference_as_percent_of_the_mean_size": 12.6, "mean_absolute_difference_in_changes_between_members_as_percent_of_their_mean_size": 18.4}, "ωB97M-V against r²SCAN+rVV10": {"on_each_member's_sign": {"agree": 2, "disagree": 0}, "on_each_pair's_order": {"agree": 1, "disagree": 0}, "mean_difference": 0.24, "mean_absolute_difference_as_percent_of_the_mean_size": 34.3, "mean_absolute_difference_in_changes_between_members_as_percent_of_their_mean_size": 22.2}, "CCSD(T) on a cluster against r²SCAN+rVV10": {"on_each_member's_sign": {"agree": 5, "disagree": 0}, "on_each_pair's_order": {"agree": 6, "disagree": 1, "too_close_to_tell": 3}, "mean_difference": 0.074, "mean_absolute_difference_as_percent_of_the_mean_size": 20.5, "mean_absolute_difference_in_changes_between_members_as_percent_of_their_mean_size": 73.7}, "RPBE against r²SCAN+rVV10": {"on_each_member's_sign": {"agree": 1, "disagree": 2, "too_close_to_tell": 2}, "on_each_pair's_order": {"agree": 7, "disagree": 0, "too_close_to_tell": 3}, "mean_difference": 0.562, "mean_absolute_difference_as_percent_of_the_mean_size": 101.1, "mean_absolute_difference_in_changes_between_members_as_percent_of_their_mean_size": 6.1}, "ωB97M-V on a cluster against r²SCAN+rVV10": {"on_each_member's_sign": {"agree": 3, "disagree": 0}, "on_each_pair's_order": {"agree": 2, "disagree": 0, "too_close_to_tell": 1}, "mean_difference": -0.0233, "mean_absolute_difference_as_percent_of_the_mean_size": 9.4, "mean_absolute_difference_in_changes_between_members_as_percent_of_their_mean_size": 36.4}}}, {"quantity": "the reaction energy, in eV", "methods_and_checks": ["Plane-wave PAW DFT on slabs in the DFT code, with no zero-point terms. A learned potential proposed the structures, r²SCAN+rVV10 converged them, and any other method is a single point on those. This sort of step hasn't been checked against measurements. Where 17 of our saddles' energies from the gas were set against experiments, mostly for small molecules on silicon and metals, r²SCAN+rVV10 was off by 0.38 eV on average (70% of their mean size), and too low in 16. On the same structures the error was 0.30 eV (55%) in rev-vdW-DF2, 0.28 eV (51%) in RPBE. RPBE has no dispersion term, so can put a state that dispersion binds, as it does a large adsorbed molecule, far too high. The methods' agreement is therefore also counted without it. A value “on a cluster” is a hybrid's on the slab, corrected to the named method on a cluster that is cut from it, and so isn't independent of that hybrid's."], "members": [{"member": "GaCH₃(g) + H* → GaH(CH₃)*", "r²SCAN+rVV10": -1.52, "CCSD(T) on a cluster": -1.4, "HSE06-D3(BJ)": -1.55, "rev-vdW-DF2": -1.23, "RPBE": -0.86, "ωB97M-V on a cluster": -1.36}, {"member": "GeCl₂(g) + H* → GeHCl₂*", "r²SCAN+rVV10": -1.15, "CCSD(T) on a cluster": -1.21, "HSE06-D3(BJ)": -1.33, "rev-vdW-DF2": -0.83, "RPBE": -0.23, "ωB97M-V on a cluster": -1.11}, {"member": "GeH₂(g) + H* → GeH₃*", "note": "Its own record lists a doubt.", "r²SCAN+rVV10": -2.41, "CCSD(T) on a cluster": -2.25, "HSE06-D3(BJ)": -2.45, "rev-vdW-DF2": -2.13, "RPBE": -1.76, "ωB97M-V": -2.15}, {"member": "SiCl₂(g) + H* → SiHCl₂*", "r²SCAN+rVV10": -2.11, "CCSD(T) on a cluster": -2.02, "HSE06-D3(BJ)": -2.25, "rev-vdW-DF2": -1.8, "RPBE": -1.25, "ωB97M-V": -1.9}, {"member": "SiHSiH₃(g) + H* → SiH₂(SiH₃)*", "note": "Its own record lists a doubt.", "r²SCAN+rVV10": -3.14, "CCSD(T) on a cluster": -3.02, "HSE06-D3(BJ)": -3.29, "rev-vdW-DF2": -2.92, "RPBE": -2.43, "ωB97M-V": -2.94}, {"member": "SiH₂(g) + H* → SiH₃*", "note": "Its own record lists a doubt.", "r²SCAN+rVV10": -3.11, "CCSD(T) on a cluster": -2.89, "HSE06-D3(BJ)": -3.17, "rev-vdW-DF2": -2.88, "RPBE": -2.57, "ωB97M-V": -2.83}, {"member": "SnCl₂(g) + H* → SnHCl₂*", "r²SCAN+rVV10": -0.67, "CCSD(T) on a cluster": -0.73, "HSE06-D3(BJ)": -0.89, "rev-vdW-DF2": -0.42, "RPBE": 0.18, "ωB97M-V on a cluster": -0.76}], "agreement": {"margin": 0.03, "all methods but CCSD(T) on a cluster and RPBE and ωB97M-V on a cluster": {"on_each_member's_sign": {"agree": 7, "disagree": 0}, "on_each_pair's_order": {"agree": 20, "disagree": 0, "too_close_to_tell": 1}}, "all methods": {"on_each_member's_sign": {"agree": 6, "disagree": 1}, "on_each_pair's_order": {"agree": 20, "disagree": 1}}, "HSE06-D3(BJ) against r²SCAN+rVV10": {"on_each_member's_sign": {"agree": 7, "disagree": 0}, "on_each_pair's_order": {"agree": 20, "disagree": 0, "too_close_to_tell": 1}, "mean_difference": -0.117, "mean_absolute_difference_as_percent_of_the_mean_size": 5.8, "mean_absolute_difference_in_changes_between_members_as_percent_of_their_mean_size": 7.7}, "rev-vdW-DF2 against r²SCAN+rVV10": {"on_each_member's_sign": {"agree": 7, "disagree": 0}, "on_each_pair's_order": {"agree": 20, "disagree": 0, "too_close_to_tell": 1}, "mean_difference": 0.271, "mean_absolute_difference_as_percent_of_the_mean_size": 13.5, "mean_absolute_difference_in_changes_between_members_as_percent_of_their_mean_size": 4.1}, "ωB97M-V against r²SCAN+rVV10": {"on_each_member's_sign": {"agree": 4, "disagree": 0}, "on_each_pair's_order": {"agree": 5, "disagree": 0, "too_close_to_tell": 1}, "mean_difference": 0.238, "mean_absolute_difference_as_percent_of_the_mean_size": 8.8, "mean_absolute_difference_in_changes_between_members_as_percent_of_their_mean_size": 7.7}, "CCSD(T) on a cluster against r²SCAN+rVV10": {"on_each_member's_sign": {"agree": 7, "disagree": 0}, "on_each_pair's_order": {"agree": 20, "disagree": 0, "too_close_to_tell": 1}, "mean_difference": 0.0843, "mean_absolute_difference_as_percent_of_the_mean_size": 5.9, "mean_absolute_difference_in_changes_between_members_as_percent_of_their_mean_size": 10.7}, "RPBE against r²SCAN+rVV10": {"on_each_member's_sign": {"agree": 6, "disagree": 1}, "on_each_pair's_order": {"agree": 20, "disagree": 0, "too_close_to_tell": 1}, "mean_difference": 0.741, "mean_absolute_difference_as_percent_of_the_mean_size": 36.8, "mean_absolute_difference_in_changes_between_members_as_percent_of_their_mean_size": 14.3}, "ωB97M-V on a cluster against r²SCAN+rVV10": {"on_each_member's_sign": {"agree": 3, "disagree": 0}, "on_each_pair's_order": {"agree": 3, "disagree": 0}, "mean_difference": 0.0367, "mean_absolute_difference_as_percent_of_the_mean_size": 8.7, "mean_absolute_difference_in_changes_between_members_as_percent_of_their_mean_size": 29.4}}}]}